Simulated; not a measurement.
{"formula": "MnPt2Sn4", "space_group": "R-3m", "property": "plasma frequency and Fermi velocity", "method": {"name": "r²SCAN", "program": "The DFT code and BoltzTraP2 26.3.1", "known_error": "In our tests on 28 metals, its plasma frequencies missed the measured ones by 13% in the median and were mostly too high, most of all in the magnets Fe and FeSn, at 1.7 and 2.6 times the measured."}, "notes": ["BoltzTraP2 interpolated the bands from 512 irreducible k-points. The sums over the Fermi surface are at 300 K, without spin–orbit coupling. The plasma frequency is Drude's, unscreened. All electrons are taken to have one mean free path λ, which isn't calculated. Correlations that make electrons heavier are left out.", "These are the figures of the magnetic order that is given, and can change much with that order.", "The remaining notes are on the crystal's structure and ground state.", "r²SCAN puts grey tin, the reference for Sn, about 0.1 eV per atom too far below white tin, the metal (against the real difference in Mehl et al., arXiv:2010.07168). So a metal's formation energy can be about 0.1 eV too high for each Sn atom, as our fit to measured intermetallics also finds, with a wide scatter. That changes its energy above the hull only where elemental Sn is a competing phase.", "r²SCAN can give a metal moments that are too large, or that the real one lacks, and can choose the wrong order."], "structure": {"cell": {"a": 4.37, "c": 27.448}, "sites": [["Mn", "3a", 0, 0, 0], ["Pt", "6c", 0, 0, 0.0965], ["Sn", "6c", 0, 0, 0.2011], ["Sn", "6c", 0, 0, 0.3851]], "relaxed_in": "r²SCAN", "starting_structure": "a calculated one from the Alexandria database"}, "values": {"plasma_frequency_eV": 4.08, "rms_fermi_velocity_1e5_m_per_s": 7.77, "resistivity_times_mean_free_path_1e-16_ohm_m2": 23.6, "lowest_plasma_frequency_eV": 2.0, "highest_plasma_frequency_eV": 4.79, "resistivity_times_mean_free_path_along_best_axis_1e-16_ohm_m2": 17.1, "resistivity_times_mean_free_path_along_worst_axis_1e-16_ohm_m2": 96.3}, "ground_state": {"method": "r²SCAN", "program": "dft", "energy_above_hull_meV_per_atom": 3, "magnetic_order": "antiferromagnetic"}, "notes_on_the_results": {"notes": ["The plasma frequency is 4.79 eV in the ab plane and 2.00 along c, with a root mean square of 4.08. On their own k-mesh, these sums have 0.23 states per eV and atom at the Fermi level.", "The resistivity times λ is 17.1 × 10⁻¹⁶ Ω m² in the ab plane and 96.3 along c, with a harmonic mean of 23.6."]}, "run_times": {"this_property": ["r²SCAN single point with band energies, 7 runs (14 atoms, 361 k-points, spin-polarised): from 29 s (bands at 32 k-points) to 2.0 min (bands at 512 k-points) on 16 vCPUs (AMD EPYC), summing to 8.1 min.", "BoltzTraP2, band interpolation and Boltzmann transport, 4 runs (14 atoms, 20 bands): from 8 s (32 irreducible k-points) to 12 s (512 irreducible k-points) on 4 vCPUs (Intel Xeon), summing to 39 s.", "Together these used 2.2 vCPU-hours."]}}